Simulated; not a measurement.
{"formula": "Ag2SnSe3", "space_group": "Imm2", "property": "point defect", "of": {"defect": "Sn on Ag's site"}, "method": {"name": "r²SCAN+rVV10 supercell at one k-point, searched from several starting structures in PBEsol, corrected for its size, and set against HSE06's band edges", "program": "VASP 6.6.1, with our DFT code for the band edges and the permittivity, and pydefect 0.10.1 for the correction", "known_error": "This sort of defect wasn't checked systematically, but donors' levels deeper than 0.1 eV were 0.4 eV from measured ones on average, and anion vacancies' 0.6 eV; formation energies were 0.5 eV off for Schottky and Frenkel pairs, nearly all in halides, and a like calculation of neutral oxygen vacancies was 0.8 eV off; those tests had no host whose gap r²SCAN closes."}, "notes": ["Charges from +3 to −1 were calculated, in a supercell of 48 atoms whose images lie 10.4 Å apart. There, at one mean-value k-point, away from Γ, VASP relaxed 17 defect structures with PBEsol, and then, with r²SCAN+rVV10, the best at each charge that the defect held. A relaxation stops, often at its first step in the second functional, once it is predicted to gain under 4 meV more in the first or 8 meV in the second, and that gain is counted. One that runs out of steps may have up to 50 meV left. The size correction (after Kumagai and Oba) uses a static permittivity of 10.0 to 13.0 by axis, from our DFT code's perturbation theory with r²SCAN. That functional gives this crystal next to no gap, so the permittivity is a rough one, from a coarse k-mesh that avoids the points of high symmetry, and with the response to a field in HSE06.", "The values leave out spin–orbit coupling.", "The remaining notes are on the crystal's structure and ground state.", "r²SCAN+rVV10 puts Cu's and Ag's filled d levels too high, so such a compound's gap is typically 0.6 to 1.1 eV too narrow, and can close."], "caution": "Some of these results are doubtful; see the notes after them.", "values": {"host_band_gap_eV": 0.11, "stable_charges": [1, 0], "transition_levels": [{"charges": "+1/0", "above_valence_band_eV": 0.05, "below_conduction_band_eV": 0.06, "kind": "shallow donor"}], "formation_energy_with_fermi_level_at_valence_band_top_eV": {"+3": 1.35, "+2": 1.17, "+1": 1.01, "0": 1.06}, "formation_energy_with_fermi_level_in_mid_gap_eV": 1.06, "growth_for_these_energies": {"favours_the_defect": "most", "chemical_potentials_from_elements_at_0_K_eV": {"Sn": -0.95, "Ag": -0.1}, "in_equilibrium_with": ["the phases into which the crystal would decompose, in its place", "solid AgSnSe₂ from the Materials Project"]}, "opposite_growth": {"chemical_potentials_from_elements_at_0_K_eV": {"Sn": -1.24, "Ag": -0.17}, "in_equilibrium_with": ["the phases into which the crystal would decompose, in its place", "solid Ag₈SnSe₆ from the Materials Project", "solid AgSe₂ (structure by analogy)"], "adds_to_formation_energy_eV": 0.22}}, "structure": {"cell": {"a": 4.216, "b": 12.638, "c": 6.156}, "sites": [["Ag", "4d", 0, 0.3357, 0], ["Sn", "2a", 0, 0, 0.0338], ["Se", "2b", 0, 0.5, 0.2707], ["Se", "4d", 0, 0.1679, 0.2512]], "relaxed_in": "r²SCAN+rVV10", "starting_structure": "a calculated one from the Open Quantum Materials Database"}, "ground_state": {"method": "r²SCAN+rVV10", "program": "our DFT code", "energy_above_hull_meV_per_atom": 34, "magnetic_order": "none"}, "notes_on_the_results": {"notes": ["Aligned by the mean electrostatic potential, HSE06's valence-band top lies 0.35 eV below r²SCAN+rVV10's, and its conduction-band bottom 0.19 eV below r²SCAN+rVV10's, whose bands overlap by 0.05 eV with the supercell's settings. Since its bands meet or nearly do, r²SCAN+rVV10's edges needn't be the same states as HSE06's, so whatever rests on them is rough. Unless it is said below, a deep level stays put while those edges move, so its depth changes by that edge's shift.", "The level (+1/0) is shallow: no deeper state of its electron was found by a search that began in PBEsol, and a hydrogen-like model with a calculated band mass of 0.54 free-electron masses binds it by roughly 0.06 eV.", "At a charge of +1, it has 4 Se at 2.78 to 3.00 Å, where Ag had 4 Se at 2.61 to 2.66 Å, and lies 0.3 Å off the site.", "At a charge of +3 it or the atoms near it can rearrange, but the best such structure that was found misses being stable by 0.34 eV where it comes nearest: it has 4 Se at 2.59 to 2.66 Å, where Ag had 4 Se at 2.61 to 2.66 Å.", "These energies put the crystal 34 meV per atom above its competing phases of other formulas, so it is taken as level with them, which narrows the chemical potentials' range or fixes them.", "With the Fermi level at the valence-band top, the formation energy is 2.14 eV at a charge of −1. By these runs that charge is never stable, and in a larger cell the defect may not keep it.", "The level (+1/0) lies so near the valence-band top that the charge +1 may not be stable. Places off the site weren't searched at a charge of +3, and so small an ion may lie lower at one. With so narrow a gap in r²SCAN the bands are far from parabolic, so the band mass is rough, and so is a shallow level's depth. Only the nearest neighbours are listed, so longer bonds may be left out.", "The remaining notes are on the crystal's structure and ground state.", "Another structure of this formula, one built by analogy in space group Cc, lies 16 meV per atom below the crystal."]}, "run_times": {"this_property": ["Our DFT code, r²SCAN single point, 2 runs (6 atoms): 8 s (72 k-points) and 24 s (540 k-points) on 4 vCPUs (AMD EPYC).", "Our DFT code, r²SCAN single point with band energies, 2 runs (6 atoms, 320 k-points): 13 s (bands at 210 k-points) and 27 s (bands at 711 k-points) on 16 vCPUs (AMD EPYC).", "Our DFT code, r²SCAN single point with band energies, 3 runs (6 atoms): from 12 s (135 k-points, bands at 4 k-points) to 23 s (320 k-points, bands at 36 k-points) on 4 vCPUs (AMD EPYC), summing to 56 s.", "Our DFT code, HSE06 single point with band energies, 3 runs (6 atoms, 135 k-points): from 2.1 min (bands at 5 k-points) to 2.4 min (bands at 7 k-points) on 16 vCPUs (AMD EPYC), summing to 6.8 min.", "Our DFT code, HSE06 single point (6 atoms, 135 k-points): 65 s on 16 vCPUs (AMD EPYC).", "Our DFT code, r²SCAN DFPT permittivity and Born charges with their ground state, stopped by an error (6 atoms, 48 k-points): 80 s on 16 vCPUs (AMD EPYC).", "Our DFT code, HSE06 DFPT permittivity and Born charges with their ground state (6 atoms, 48 k-points): 24 min on 16 vCPUs (AMD EPYC).", "Our DFT code, r²SCAN DFPT Γ-point phonons with their ground state (6 atoms, 48 k-points): 8.5 min on 4 vCPUs (AMD EPYC).", "pydefect, finite-size charge corrections, 18 runs: 2 to 3 s each on 4 vCPUs, summing to 43 s.", "Its runs, timed or not, include those on the perfect crystal, and any on an element, but not those behind its hull of competing phases."]}}